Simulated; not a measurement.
{"formula": "BaGeSe3", "space_group": "C2/m", "property": "spin–orbit splittings at the band edges", "method": {"name": "r²SCAN with spin–orbit coupling", "program": "dft", "known_error": "In our tests on 11 semiconductors with no atom heavier than tellurium, r²SCAN's split-off energies were typically 5% under the measured ones (in Carrier and Wei, arXiv:cond-mat/0403409), while its gaps are usually too narrow, and its spin splittings have had only one test against measurement (Sakano et al., arXiv:1205.3005)."}, "notes": ["The bands, and so the gap, were made self-consistent with spin–orbit coupling, with no atom moved.", "The crystal has an inversion, which with time reversal keeps every level twofold, so no band's spins are split.", "The remaining notes are on the crystal's structure and ground state.", "The gap in r²SCAN+rVV10 is typically 20 to 30% too narrow, by our tests."], "caution": "Some of these results are doubtful; see the notes after them.", "values": {"r²SCAN_gap_without_the_coupling_eV": 1.62, "r²SCAN_gap_with_the_coupling_eV": 1.57, "valence_top_at": "Γ", "conduction_bottom_at": "Γ", "valence_spin_splitting_meV": 0, "valence_spin_splitting_coefficient_α_eV_Å": 0, "conduction_spin_splitting_meV": 0, "conduction_spin_splitting_coefficient_α_eV_Å": 0}, "structure": {"cell": {"a": 11.574, "b": 9.648, "c": 5.242, "beta": 92.15}, "sites": [["Ba", "4i", 0.1864, 0, 0.7568], ["Ge", "4g", 0, 0.3323, 0], ["Se", "4i", 0.391, 0, 0.2316], ["Se", "8j", 0.1299, 0.2063, 0.2481]], "relaxed_in": "r²SCAN+rVV10", "starting_structure": "a calculated one from the Alexandria database"}, "ground_state": {"method": "r²SCAN+rVV10", "program": "dft", "energy_above_hull_meV_per_atom": 46, "magnetic_order": "none"}, "notes_on_the_results": {"notes": ["Without the coupling, the valence edge at Γ has three levels within 500 meV. With it, the second pair of levels there lies 351 meV lower than the first, and the third 695 meV lower. The closest fit to one threefold level has a split-off energy of 401 meV. That doesn't count as a value, since levels so far apart may be unrelated, and fit by chance.", "Without the coupling, the conduction edge isn't a threefold level that lies clear of the other bands, so it gets no split-off energy.", "The remaining notes are on the crystal's structure and ground state.", "The crystal lies 46 meV per atom above another structure of this formula, one built by analogy with a form of BaGeS₃, in space group P2_1/c."]}, "run_times": {"this_property": ["r²SCAN single point, 2 runs (10 atoms): 6 s (30 k-points) and 12 s (128 k-points) on 4 vCPUs (AMD EPYC).", "r²SCAN single point with band energies (10 atoms, 30 k-points, bands at 90 k-points): 8 s on 16 vCPUs (AMD EPYC).", "r²SCAN single point with band energies (10 atoms, 30 k-points, bands at 5 k-points): 5 s on 4 vCPUs (AMD EPYC).", "r²SCAN+SOC single point with band energies (10 atoms, 30 k-points, with a search for the band edges over many further k-points): 17 s on 16 vCPUs (Intel Xeon).", "Together these used 8.2 vCPU-minutes."]}}